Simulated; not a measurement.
{"material": "amorphous Be₀.₆Zr₀.₄O₁.₄ on InP", "family": "amorphous insulators on silicon, germanium and other cubic channels", "design": {"channel": "InP", "host": "Be", "guest": "Zr", "share": 0.4, "nitrogen": 0}, "what": "one periodic stack of amorphous Be₀.₆Zr₀.₄O₁.₄ and InP(001), with two interfaces", "formula": "Be42In48Zr28O110P40", "method": "A stack is periodic, with two abrupt interfaces on InP(001), and has no native oxide, interlayer, hydrogen or fixed charge. Both of the channel's faces end in In. The insulator has just enough extra anions to take the electrons of the faces' cut bonds. The insulator was melted and quenched between the faces by the learned potential PET-MAD, with every mass set to 25 u, under restraints that keep the channel whole, its back bonds free of anions, the anions apart and the film unpolarised. Then r²SCAN relaxed it for up to about eight steps at one k-point, with the channel's inner planes held, and lined up the two sides by the potentials at their atoms. The insulator's edges are medians over 6 cells of the glass alone, which PET-MAD quenched and r²SCAN relaxed. They are from PBE0 with 1/ε∞ of exact exchange, in one snapshot of PET-MAD's zero-point and 300 K vibrations. The channel's edges are HSE06's at r²SCAN's lattice, with the valence edge raised as spin–orbit coupling raises r²SCAN's. The code is our DFT code, but for the channel's lattice and spin–orbit shift and the glass's ε∞, which are VASP's.", "check_against_measurements": {"summary": "This method failed its check, against internal photoemission from one group on 12 channels and photoemission from seven groups on silicon. Between channels, a change in the insulator's conduction edge over the channel's valence edge was 0.68 eV off (root mean square), where 0.5 was allowed and predicting no change gives 0.70. A change of insulator was 0.69 eV off for electrons, against 0.64, and 0.87 for holes, against 0.92. Without silica, both were about twice as far off as predicting no change. Against internal photoemission, the conduction edges of insulators other than silica lay 0.5 eV too low on silicon, on average, and 0.5 eV too high on germanium. Barriers for holes were 0.7 eV too high on average, and Al₂O₃'s and HfO₂'s on silicon 0.9 to 2.3 eV too high. Nine of the alloy channels weren't compared, SiGe among them. The channel's gap, which the barrier for electrons subtracts, is unchecked, as are the density, the permittivity and the bonds.", "properties": {}}, "caveats": ["The potential feels no long-range field, and it sets where the ions near the interface end up, and so the interface's dipole. Melting eight pairs again in r²SCAN moved their mean barriers by up to 0.7 eV, and the standard errors leave that out.", "A stack has a gap if r²SCAN gives it over 0.3 eV at its one k-point. The others are averaged in, and the mean is unsound if they are the majority.", "By our own rule, a cell is partly crystallised if its cations' strongest Bragg peak is over half a perfect crystal's. Glassy ones have 0.15 to 0.4 of it, and some lie between.", "The hybrid's gaps of these glasses can miss those of real films by about 2 eV either way. Silica's is 9.9 eV against a measured 8.9 (Afanas'ev and Stesmans, 2000)."], "this_stack": {"electron_barrier_ev": 3.009, "hole_barrier_ev": 2.111, "r2scan_gap_at_one_k_point_ev": 1.831}, "mean_of_all_stacks": {"electron_barrier_ev": 2.793, "hole_barrier_ev": 2.324, "percent_with_a_gap": 100.0}, "partly_crystallised": false, "strongest_bragg_peak_of_the_cations": 0.128, "mean_atom_of_the_channel_faces": {"bonds_to_insulator_anions": 2.125, "bonds_to_insulator_cations": 0.125, "bonds_along_the_face": 0.0, "share_with_under_four_bonds": 0.062}, "largest_force_left_ev_angstrom": 0.088, "quench_ps": 14.7, "structure_from_learned_potential": {"lattice_angstrom": [[11.81, 0.0, 0.0], [0.0, 11.81, 0.0], [0.0, 0.0, 31.143]], "sites_fractional": [["In", 0.9823, 0.9914, 0.4681], ["In", 0.2718, 0.2599, 0.4756], ["In", 0.0025, 0.5001, 0.4732], ["In", 0.2256, 0.7376, 0.4755], ["In", 0.4697, 0.9521, 0.4806], ["In", 0.7684, 0.2675, 0.4698], ["In", 0.5011, 0.5084, 0.4777], ["In", 0.7779, 0.7512, 0.4685], ["P", 0.1303, 0.3689, 0.4297], ["P", 0.3831, 0.114, 0.4319], ["P", 0.1242, 0.8779, 0.4262], ["P", 0.3663, 0.6217, 0.4293], ["P", 0.6217, 0.3799, 0.4277], ["P", 0.8693, 0.1256, 0.4221], ["P", 0.6219, 0.8658, 0.4311], ["P", 0.8875, 0.622, 0.4199], ["In", 0.0019, 0.2502, 0.3789], ["In", 0.2527, 0.0029, 0.3802], ["In", 0.0048, 0.7547, 0.3769], ["In", 0.2488, 0.4977, 0.3798], ["In", 0.5001, 0.248, 0.3811], ["In", 0.7415, 0.9949, 0.3794], ["In", 0.4955, 0.7446, 0.3808], ["In", 0.7491, 0.4998, 0.3789], ["P", 0.125, 0.125, 0.3318], ["P", 0.375, 0.375, 0.3318], ["P", 0.125, 0.625, 0.3318], ["P", 0.375, 0.875, 0.3318], ["P", 0.625, 0.125, 0.3318], ["P", 0.875, 0.375, 0.3318], ["P", 0.625, 0.625, 0.3318], ["P", 0.875, 0.875, 0.3318], ["In", 0.0, 0.0, 0.2844], ["In", 0.25, 0.25, 0.2844], ["In", 0.0, 0.5, 0.2844], ["In", 0.25, 0.75, 0.2844], ["In", 0.5, 0.0, 0.2844], ["In", 0.75, 0.25, 0.2844], ["In", 0.5, 0.5, 0.2844], ["In", 0.75, 0.75, 0.2844], ["P", 0.125, 0.375, 0.237], ["P", 0.375, 0.125, 0.237], ["P", 0.125, 0.875, 0.237], ["P", 0.375, 0.625, 0.237], ["P", 0.625, 0.375, 0.237], ["P", 0.875, 0.125, 0.237], ["P", 0.625, 0.875, 0.237], ["P", 0.875, 0.625, 0.237], ["In", 0.0, 0.25, 0.1896], ["In", 0.25, 0.0, 0.1896], ["In", 0.0, 0.75, 0.1896], ["In", 0.25, 0.5, 0.1896], ["In", 0.5, 0.25, 0.1896], ["In", 0.75, 0.0, 0.1896], ["In", 0.5, 0.75, 0.1896], ["In", 0.75, 0.5, 0.1896], ["P", 0.125, 0.125, 0.1422], ["P", 0.375, 0.375, 0.1422], ["P", 0.125, 0.625, 0.1422], ["P", 0.375, 0.875, 0.1422], ["P", 0.625, 0.125, 0.1422], ["P", 0.875, 0.375, 0.1422], ["P", 0.625, 0.625, 0.1422], ["P", 0.875, 0.875, 0.1422], ["In", 0.9984, 0.0018, 0.0941], ["In", 0.2501, 0.2528, 0.0942], ["In", 0.0095, 0.488, 0.0922], ["In", 0.2519, 0.7455, 0.097], ["In", 0.5028, 0.004, 0.0937], ["In", 0.7572, 0.2428, 0.0914], ["In", 0.5022, 0.4959, 0.0964], ["In", 0.7514, 0.751, 0.0959], ["P", 0.1332, 0.3653, 0.0422], ["P", 0.3928, 0.1458, 0.0459], ["P", 0.142, 0.8839, 0.0517], ["P", 0.3752, 0.6182, 0.0521], ["P", 0.6304, 0.38, 0.0444], ["P", 0.8693, 0.107, 0.0396], ["P", 0.6211, 0.8688, 0.047], ["P", 0.8894, 0.6342, 0.0474], ["In", 0.0297, 0.2069, 0.9972], ["In", 0.275, 0.0067, 0.0047], ["In", 0.0121, 0.7775, 0.0036], ["In", 0.2742, 0.509, 0.9918], ["In", 0.4916, 0.2837, 0.9922], ["In", 0.7616, 0.9447, 0.9927], ["In", 0.4717, 0.7635, 0.0012], ["In", 0.7207, 0.5516, 0.011], ["Be", 0.1202, 0.7507, 0.599], ["Be", 0.2783, 0.1165, 0.566], ["O", 0.8019, 0.4698, 0.7147], ["O", 0.8343, 0.0647, 0.7529], ["O", 0.2573, 0.3203, 0.7007], ["O", 0.6174, 0.8789, 0.7484], ["O", 0.1752, 0.2629, 0.8991], ["Be", 0.6955, 0.2272, 0.5575], ["Zr", 0.9452, 0.3329, 0.7254], ["Be", 0.0819, 0.5905, 0.9382], ["Be", 0.7152, 0.3643, 0.7165], ["O", 0.7009, 0.9454, 0.8497], ["O", 0.8962, 0.8577, 0.9657], ["Zr", 0.2635, 0.5614, 0.5977], ["O", 0.0116, 0.2483, 0.5732], ["Zr", 0.4, 0.0998, 0.6517], ["O", 0.8306, 0.8751, 0.7954], ["Be", 0.2304, 0.749, 0.9427], ["Be", 0.6499, 0.9573, 0.8937], ["O", 0.2147, 0.8574, 0.7134], ["Zr", 0.253, 0.3278, 0.8344], ["O", 0.8797, 0.0649, 0.8333], ["Zr", 0.3987, 0.9478, 0.9064], ["Be", 0.5478, 0.0502, 0.5743], ["O", 0.9939, 0.9627, 0.6921], ["O", 0.3756, 0.1821, 0.5898], ["Be", 0.2681, 0.5914, 0.8636], ["O", 0.86, 0.4058, 0.4899], ["O", 0.1101, 0.8335, 0.8497], ["O", 0.9714, 0.6542, 0.8296], ["O", 0.8406, 0.0383, 0.5827], ["Zr", 0.0951, 0.5651, 0.7898], ["O", 0.8355, 0.6799, 0.7517], ["Be", 0.8374, 0.9337, 0.8413], ["Be", 0.8967, 0.1272, 0.789], ["Zr", 0.3886, 0.8354, 0.7034], ["Zr", 0.1538, 0.6989, 0.6943], ["Be", 0.8752, 0.1579, 0.8667], ["Be", 0.1393, 0.2884, 0.6864], ["Zr", 0.8683, 0.8655, 0.5667], ["O", 0.2527, 0.9952, 0.5809], ["O", 0.2413, 0.7242, 0.5715], ["O", 0.0897, 0.0439, 0.8883], ["Be", 0.2859, 0.3203, 0.7492], ["Zr", 0.6866, 0.0049, 0.7873], ["O", 0.9432, 0.2519, 0.7839], ["Zr", 0.3677, 0.5801, 0.7705], ["Be", 0.2257, 0.8239, 0.8776], ["Be", 0.8403, 0.8238, 0.9196], ["O", 0.0007, 0.5626, 0.9027], ["O", 0.2084, 0.1801, 0.5306], ["O", 0.4506, 0.5046, 0.8178], ["Zr", 0.8465, 0.5647, 0.8639], ["Be", 0.3636, 0.0923, 0.7812], ["O", 0.3559, 0.2306, 0.775], ["O", 0.7086, 0.8863, 0.9291], ["O", 0.8902, 0.8617, 0.6335], ["O", 0.7953, 0.1925, 0.5278], ["O", 0.9821, 0.4849, 0.7533], ["O", 0.489, 0.0664, 0.785], ["O", 0.3824, 0.2585, 0.8729], ["O", 0.7766, 0.6238, 0.5148], ["Zr", 0.1335, 0.0408, 0.7213], ["O", 0.1001, 0.6338, 0.5007], ["Be", 0.6838, 0.6716, 0.5484], ["Be", 0.3959, 0.6839, 0.9163], ["O", 0.2495, 0.4188, 0.7795], ["Be", 0.497, 0.6256, 0.5617], ["O", 0.7969, 0.5051, 0.8023], ["Be", 0.8513, 0.5424, 0.7554], ["O", 0.9772, 0.2386, 0.8685], ["O", 0.0841, 0.7377, 0.7645], ["O", 0.3424, 0.8434, 0.5045], ["O", 0.4109, 0.4832, 0.7188], ["O", 0.6539, 0.3588, 0.5394], ["O", 0.7586, 0.672, 0.6698], ["Zr", 0.94, 0.8404, 0.7493], ["Be", 0.1721, 0.0252, 0.9274], ["O", 0.5582, 0.2869, 0.931], ["O", 0.7756, 0.1933, 0.8975], ["Zr", 0.684, 0.7246, 0.7303], ["O", 0.5893, 0.3655, 0.8552], ["Be", 0.531, 0.7054, 0.6375], ["Zr", 0.6229, 0.4848, 0.8045], ["Be", 0.8664, 0.9557, 0.672], ["O", 0.127, 0.8546, 0.6317], ["Zr", 0.0417, 0.3925, 0.9049], ["O", 0.2689, 0.0138, 0.7662], ["O", 0.8515, 0.4126, 0.8927], ["O", 0.7835, 0.0577, 0.6652], ["O", 0.8045, 0.6961, 0.9079], ["O", 0.6232, 0.6582, 0.9746], ["Be", 0.8456, 0.2972, 0.9159], ["O", 0.4901, 0.9589, 0.547], ["O", 0.5759, 0.1593, 0.5483], ["O", 0.9207, 0.867, 0.8759], ["O", 0.6854, 0.5744, 0.5859], ["O", 0.3501, 0.8949, 0.6386], ["O", 0.1424, 0.204, 0.8222], ["Be", 0.0803, 0.1714, 0.5422], ["O", 0.2898, 0.4667, 0.8766], ["O", 0.0656, 0.9501, 0.7727], ["Zr", 0.2179, 0.856, 0.7903], ["O", 0.2695, 0.6971, 0.8928], ["O", 0.1389, 0.4784, 0.9512], ["Be", 0.4745, 0.4756, 0.6197], ["O", 0.1349, 0.6289, 0.6335], ["O", 0.3601, 0.7624, 0.7643], ["Be", 0.2232, 0.9511, 0.6302], ["O", 0.4623, 0.2136, 0.6909], ["O", 0.115, 0.7001, 0.96], ["O", 0.3141, 0.8949, 0.8492], ["O", 0.5802, 0.6152, 0.7602], ["O", 0.3468, 0.6814, 0.6785], ["O", 0.713, 0.2182, 0.6089], ["O", 0.7951, 0.8646, 0.7017], ["O", 0.3512, 0.4751, 0.6451], ["O", 0.1992, 0.5793, 0.7339], ["Be", 0.8889, 0.121, 0.5477], ["O", 0.4283, 0.518, 0.5728], ["Zr", 0.6253, 0.9618, 0.6827], ["O", 0.8471, 0.4386, 0.6105], ["O", 0.6564, 0.1661, 0.8133], ["O", 0.2227, 0.8826, 0.9258], ["O", 0.5385, 0.5746, 0.6506], ["O", 0.5578, 0.6375, 0.5189], ["O", 0.7259, 0.7939, 0.5624], ["O", 0.5269, 0.3549, 0.6131], ["Zr", 0.5316, 0.2102, 0.7519], ["Zr", 0.4544, 0.4182, 0.8966], ["Be", 0.4205, 0.5673, 0.6785], ["Be", 0.7781, 0.1283, 0.7135], ["Zr", 0.4836, 0.2997, 0.5558], ["O", 0.559, 0.7923, 0.675], ["Zr", 0.6133, 0.2022, 0.8745], ["O", 0.6249, 0.3565, 0.7579], ["O", 0.4617, 0.9912, 0.6995], ["O", 0.6684, 0.5904, 0.8601], ["O", 0.5465, 0.0416, 0.897], ["Be", 0.7784, 0.109, 0.6185], ["O", 0.0773, 0.2029, 0.7167], ["O", 0.646, 0.0985, 0.7246], ["Zr", 0.7245, 0.5174, 0.648], ["O", 0.3412, 0.6881, 0.9638], ["O", 0.3019, 0.086, 0.9219], ["O", 0.2417, 0.6263, 0.8171], ["O", 0.4102, 0.9209, 0.9742], ["O", 0.0066, 0.747, 0.5693], ["Be", 0.0238, 0.64, 0.5419], ["O", 0.9719, 0.5175, 0.5492], ["Be", 0.9948, 0.7673, 0.8511], ["O", 0.1748, 0.4368, 0.5782], ["Be", 0.026, 0.283, 0.8217], ["Be", 0.8549, 0.7638, 0.6687], ["O", 0.8791, 0.8737, 0.4988], ["O", 0.9453, 0.2981, 0.9497], ["O", 0.4867, 0.7928, 0.9069], ["O", 0.4833, 0.5821, 0.9093], ["O", 0.0006, 0.0806, 0.5241], ["Be", 0.2933, 0.2061, 0.9049], ["O", 0.6563, 0.374, 0.6718], ["O", 0.4045, 0.3609, 0.5018], ["O", 0.556, 0.0336, 0.6252], ["Zr", 0.7914, 0.4754, 0.5465], ["Zr", 0.0197, 0.3953, 0.6], ["Be", 0.0973, 0.1686, 0.8707], ["O", 0.1313, 0.0733, 0.9739], ["O", 0.0776, 0.4133, 0.836], ["Zr", 0.3639, 0.854, 0.5729], ["Be", 0.0388, 0.9364, 0.8718], ["O", 0.4801, 0.7297, 0.5926], ["O", 0.9847, 0.7477, 0.6875], ["O", 0.0453, 0.3608, 0.6648], ["Zr", 0.6284, 0.6927, 0.9101], ["O", 0.2296, 0.061, 0.6654], ["Be", 0.0148, 0.8615, 0.6565], ["Be", 0.3391, 0.4107, 0.6875], ["O", 0.3851, 0.3983, 0.9609], ["O", 0.8029, 0.257, 0.7113], ["Be", 0.632, 0.2963, 0.6344]]}, "structure_after_r2scan": {"lattice_angstrom": [[11.81, 0.0, 0.0], [0.0, 11.81, 0.0], [0.0, 0.0, 31.143]], "sites_fractional": [["In", 0.9821, 0.9929, 0.468], ["In", 0.2692, 0.2562, 0.4759], ["In", 0.9994, 0.4973, 0.4752], ["In", 0.2252, 0.7388, 0.4786], ["In", 0.4711, 0.9501, 0.4827], ["In", 0.7635, 0.2679, 0.467], ["In", 0.4942, 0.5133, 0.4789], ["In", 0.7798, 0.7512, 0.4681], ["P", 0.1281, 0.3678, 0.4307], ["P", 0.385, 0.1124, 0.4329], ["P", 0.1257, 0.8786, 0.4275], ["P", 0.3626, 0.6252, 0.4296], ["P", 0.6168, 0.3848, 0.428], ["P", 0.869, 0.1255, 0.421], ["P", 0.6221, 0.8657, 0.4318], ["P", 0.8885, 0.6197, 0.4205], ["In", 0.0023, 0.2503, 0.3787], ["In", 0.2533, 0.0032, 0.3808], ["In", 0.0057, 0.7549, 0.3777], ["In", 0.2477, 0.4971, 0.3805], ["In", 0.4996, 0.248, 0.3816], ["In", 0.7407, 0.9938, 0.3793], ["In", 0.4954, 0.745, 0.3812], ["In", 0.7483, 0.4998, 0.3791], ["P", 0.125, 0.125, 0.3318], ["P", 0.375, 0.375, 0.3318], ["P", 0.125, 0.625, 0.3318], ["P", 0.375, 0.875, 0.3318], ["P", 0.625, 0.125, 0.3318], ["P", 0.875, 0.375, 0.3318], ["P", 0.625, 0.625, 0.3318], ["P", 0.875, 0.875, 0.3318], ["In", 0.0, 0.0, 0.2844], ["In", 0.25, 0.25, 0.2844], ["In", 0.0, 0.5, 0.2844], ["In", 0.25, 0.75, 0.2844], ["In", 0.5, 0.0, 0.2844], ["In", 0.75, 0.25, 0.2844], ["In", 0.5, 0.5, 0.2844], ["In", 0.75, 0.75, 0.2844], ["P", 0.125, 0.375, 0.237], ["P", 0.375, 0.125, 0.237], ["P", 0.125, 0.875, 0.237], ["P", 0.375, 0.625, 0.237], ["P", 0.625, 0.375, 0.237], ["P", 0.875, 0.125, 0.237], ["P", 0.625, 0.875, 0.237], ["P", 0.875, 0.625, 0.237], ["In", 0.0, 0.25, 0.1896], ["In", 0.25, 0.0, 0.1896], ["In", 0.0, 0.75, 0.1896], ["In", 0.25, 0.5, 0.1896], ["In", 0.5, 0.25, 0.1896], ["In", 0.75, 0.0, 0.1896], ["In", 0.5, 0.75, 0.1896], ["In", 0.75, 0.5, 0.1896], ["P", 0.125, 0.125, 0.1422], ["P", 0.375, 0.375, 0.1422], ["P", 0.125, 0.625, 0.1422], ["P", 0.375, 0.875, 0.1422], ["P", 0.625, 0.125, 0.1422], ["P", 0.875, 0.375, 0.1422], ["P", 0.625, 0.625, 0.1422], ["P", 0.875, 0.875, 0.1422], ["In", 0.9956, 0.0042, 0.0939], ["In", 0.2464, 0.2563, 0.0938], ["In", 0.0059, 0.4915, 0.092], ["In", 0.2495, 0.7477, 0.0967], ["In", 0.5002, 0.0065, 0.0934], ["In", 0.7539, 0.2459, 0.0915], ["In", 0.5002, 0.4982, 0.0962], ["In", 0.7484, 0.7534, 0.0954], ["P", 0.1284, 0.3698, 0.0415], ["P", 0.3893, 0.1495, 0.0457], ["P", 0.1381, 0.8861, 0.0513], ["P", 0.372, 0.6199, 0.0518], ["P", 0.6281, 0.3843, 0.0436], ["P", 0.8636, 0.1097, 0.0398], ["P", 0.6164, 0.8709, 0.0464], ["P", 0.8855, 0.6377, 0.0463], ["In", 0.02, 0.213, 0.9973], ["In", 0.2662, 0.0137, 0.0046], ["In", 0.0032, 0.7848, 0.0029], ["In", 0.2638, 0.5154, 0.9922], ["In", 0.4845, 0.2909, 0.9923], ["In", 0.7542, 0.9521, 0.9921], ["In", 0.4633, 0.7686, 0.0013], ["In", 0.716, 0.5574, 0.0095], ["Be", 0.1189, 0.753, 0.6004], ["Be", 0.273, 0.117, 0.5665], ["O", 0.7936, 0.4792, 0.7146], ["O", 0.8118, 0.0758, 0.7527], ["O", 0.2414, 0.328, 0.7029], ["O", 0.6011, 0.8931, 0.746], ["O", 0.162, 0.2705, 0.8997], ["Be", 0.6827, 0.2259, 0.5545], ["Zr", 0.9366, 0.3429, 0.726], ["Be", 0.0714, 0.5953, 0.9387], ["Be", 0.7097, 0.3709, 0.7168], ["O", 0.6835, 0.9533, 0.8483], ["O", 0.8873, 0.8637, 0.9646], ["Zr", 0.2751, 0.569, 0.6019], ["O", 0.0191, 0.2634, 0.5727], ["Zr", 0.3858, 0.1177, 0.6509], ["O", 0.8136, 0.8842, 0.7938], ["Be", 0.2203, 0.7559, 0.943], ["Be", 0.6377, 0.9684, 0.8932], ["O", 0.2069, 0.8629, 0.7154], ["Zr", 0.239, 0.3329, 0.8339], ["O", 0.8612, 0.0742, 0.8322], ["Zr", 0.3877, 0.9567, 0.9075], ["Be", 0.5386, 0.0543, 0.5742], ["O", 0.9826, 0.97, 0.6915], ["O", 0.3595, 0.196, 0.5902], ["Be", 0.2652, 0.6043, 0.8613], ["O", 0.8563, 0.4001, 0.4924], ["O", 0.0978, 0.8426, 0.851], ["O", 0.9621, 0.6613, 0.8316], ["O", 0.8311, 0.0347, 0.5806], ["Zr", 0.0857, 0.5713, 0.792], ["O", 0.8259, 0.6891, 0.7511], ["Be", 0.8209, 0.9416, 0.8396], ["Be", 0.8788, 0.137, 0.7882], ["Zr", 0.3843, 0.8381, 0.7053], ["Zr", 0.1373, 0.7102, 0.6972], ["Be", 0.859, 0.1654, 0.8663], ["Be", 0.1269, 0.2974, 0.688], ["Zr", 0.8633, 0.8612, 0.5668], ["O", 0.27, 0.9961, 0.5858], ["O", 0.238, 0.7241, 0.5707], ["O", 0.0767, 0.0516, 0.8894], ["Be", 0.2919, 0.3645, 0.7481], ["Zr", 0.6666, 0.017, 0.7869], ["O", 0.9296, 0.2596, 0.7844], ["Zr", 0.3534, 0.5987, 0.7676], ["Be", 0.2145, 0.8331, 0.8785], ["Be", 0.8287, 0.8334, 0.9187], ["O", 0.9841, 0.5677, 0.9053], ["O", 0.2013, 0.1705, 0.5296], ["O", 0.4415, 0.5358, 0.8159], ["Zr", 0.8344, 0.5714, 0.8642], ["Be", 0.348, 0.112, 0.7801], ["O", 0.3468, 0.2536, 0.7771], ["O", 0.7001, 0.8999, 0.9283], ["O", 0.8795, 0.8683, 0.6334], ["O", 0.7757, 0.181, 0.5233], ["O", 0.972, 0.4959, 0.7542], ["O", 0.4731, 0.0806, 0.7815], ["O", 0.3685, 0.2657, 0.8737], ["O", 0.7665, 0.6206, 0.5135], ["Zr", 0.1229, 0.0488, 0.7213], ["O", 0.094, 0.6384, 0.4999], ["Be", 0.6735, 0.6721, 0.5455], ["Be", 0.3855, 0.6935, 0.917], ["O", 0.2323, 0.4396, 0.7834], ["Be", 0.5179, 0.605, 0.5688], ["O", 0.7847, 0.517, 0.8023], ["Be", 0.8411, 0.5525, 0.756], ["O", 0.9621, 0.2444, 0.8694], ["O", 0.069, 0.7463, 0.7654], ["O", 0.3416, 0.8453, 0.5072], ["O", 0.3999, 0.4531, 0.7271], ["O", 0.6466, 0.3598, 0.5391], ["O", 0.7495, 0.6794, 0.6688], ["Zr", 0.9271, 0.8487, 0.7494], ["Be", 0.16, 0.0319, 0.9283], ["O", 0.5485, 0.2977, 0.9305], ["O", 0.7599, 0.2015, 0.8968], ["Zr", 0.675, 0.7366, 0.7295], ["O", 0.5664, 0.3757, 0.8536], ["Be", 0.5219, 0.6968, 0.6434], ["Zr", 0.6088, 0.4983, 0.8043], ["Be", 0.8547, 0.963, 0.6721], ["O", 0.1149, 0.8633, 0.6305], ["Zr", 0.0275, 0.399, 0.9059], ["O", 0.2531, 0.0303, 0.7677], ["O", 0.8351, 0.4194, 0.8934], ["O", 0.7716, 0.0641, 0.664], ["O", 0.7918, 0.7067, 0.9067], ["O", 0.6161, 0.6643, 0.9738], ["Be", 0.8321, 0.3031, 0.9159], ["O", 0.4958, 0.9509, 0.5493], ["O", 0.5597, 0.1631, 0.548], ["O", 0.9065, 0.8769, 0.8745], ["O", 0.6604, 0.5738, 0.5846], ["O", 0.3318, 0.8613, 0.6417], ["O", 0.1271, 0.2107, 0.8231], ["Be", 0.0723, 0.1769, 0.5416], ["O", 0.281, 0.4772, 0.8739], ["O", 0.0517, 0.9593, 0.772], ["Zr", 0.2071, 0.8669, 0.7917], ["O", 0.2617, 0.7066, 0.8926], ["O", 0.1308, 0.4835, 0.9504], ["Be", 0.4749, 0.4643, 0.624], ["O", 0.1468, 0.6412, 0.6371], ["O", 0.3514, 0.7836, 0.7681], ["Be", 0.2222, 0.9451, 0.6323], ["O", 0.4353, 0.244, 0.6892], ["O", 0.1062, 0.7048, 0.9599], ["O", 0.3015, 0.9064, 0.8504], ["O", 0.5753, 0.624, 0.7571], ["O", 0.3711, 0.6647, 0.6972], ["O", 0.7137, 0.2193, 0.6053], ["O", 0.7849, 0.8726, 0.7014], ["O", 0.3572, 0.4666, 0.6501], ["O", 0.187, 0.5904, 0.7353], ["Be", 0.8689, 0.11, 0.5424], ["O", 0.4337, 0.501, 0.5753], ["Zr", 0.6112, 0.9733, 0.6816], ["O", 0.8408, 0.4516, 0.6092], ["O", 0.6358, 0.1788, 0.8119], ["O", 0.2116, 0.8899, 0.9269], ["O", 0.5389, 0.5655, 0.6562], ["O", 0.547, 0.6405, 0.5214], ["O", 0.7208, 0.7906, 0.5612], ["O", 0.5252, 0.3444, 0.6154], ["Zr", 0.5183, 0.2294, 0.7528], ["Zr", 0.4392, 0.4278, 0.8977], ["Be", 0.4223, 0.5432, 0.6867], ["Be", 0.7621, 0.1394, 0.7123], ["Zr", 0.4731, 0.3088, 0.5565], ["O", 0.5531, 0.7992, 0.6743], ["Zr", 0.5965, 0.214, 0.8743], ["O", 0.621, 0.3672, 0.758], ["O", 0.4449, 0.0008, 0.6961], ["O", 0.6563, 0.5964, 0.8604], ["O", 0.5339, 0.0518, 0.8967], ["Be", 0.7751, 0.1099, 0.6164], ["O", 0.0622, 0.2073, 0.7157], ["O", 0.6265, 0.117, 0.7208], ["Zr", 0.7199, 0.5213, 0.6494], ["O", 0.3307, 0.697, 0.9642], ["O", 0.2896, 0.0944, 0.9236], ["O", 0.2311, 0.6471, 0.8164], ["O", 0.4022, 0.9281, 0.9747], ["O", 0.0033, 0.7444, 0.5712], ["Be", 0.0229, 0.6416, 0.5419], ["O", 0.9682, 0.5202, 0.548], ["Be", 0.9831, 0.7757, 0.8518], ["O", 0.1761, 0.4546, 0.5819], ["Be", 0.0108, 0.2894, 0.8227], ["Be", 0.8435, 0.7719, 0.6684], ["O", 0.8798, 0.8741, 0.4995], ["O", 0.9315, 0.3042, 0.9503], ["O", 0.4761, 0.8023, 0.9079], ["O", 0.4712, 0.591, 0.9097], ["O", 0.9893, 0.0888, 0.5233], ["Be", 0.2799, 0.2136, 0.9057], ["O", 0.6584, 0.3729, 0.6706], ["O", 0.3955, 0.366, 0.5015], ["O", 0.539, 0.0458, 0.625], ["Zr", 0.7822, 0.475, 0.5457], ["Zr", 0.0184, 0.4065, 0.6004], ["Be", 0.0831, 0.176, 0.8716], ["O", 0.1193, 0.0772, 0.9749], ["O", 0.0608, 0.4197, 0.8373], ["Zr", 0.3684, 0.8463, 0.5753], ["Be", 0.0255, 0.9449, 0.8722], ["O", 0.4657, 0.7088, 0.5985], ["O", 0.9732, 0.7548, 0.6868], ["O", 0.0337, 0.3707, 0.6656], ["Zr", 0.6168, 0.7006, 0.9097], ["O", 0.2262, 0.0593, 0.6657], ["Be", 0.004, 0.8705, 0.6555], ["Be", 0.3578, 0.3666, 0.686], ["O", 0.3752, 0.4041, 0.9614], ["O", 0.7974, 0.2648, 0.7117], ["Be", 0.6368, 0.2952, 0.6329]]}, "definitions": "The barrier for holes is the channel's valence edge less the insulator's, and that for electrons is the insulator's conduction edge less the channel's. By our own rule, the glass's valence edge passes over one filled level for every 20 anions, which in oxides usually puts it 0.2 to 0.7 eV under the highest, and with nitrogen can put it further. Its conduction edge passes over up to as many empty levels that are spread over fewer than ten atoms.", "run_times": ["r²SCAN and HSE06 on the channel's crystal in our DFT code (8 atoms): 28 s on 16 vCPUs (AMD EPYC).", "melt, quench and vibrations of the glass with PET-MAD, 6 runs (120 atoms): 2,564 to 3,360 s each on 4 vCPUs (AMD EPYC).", "r²SCAN relaxation of the glass in our DFT code, 6 runs (120 atoms): 174 to 343 s each on 16 vCPUs (AMD EPYC, Intel Xeon).", "levels of the glass in our DFT code, once with HSE06 and twice with dielectric-dependent PBE0, 6 runs (120 atoms): 174 to 747 s each on 16 vCPUs (AMD EPYC, Intel Xeon).", "melt and quench of the insulator on the channel with PET-MAD, 10 runs (268 atoms): 1,334 to 3,686 s each on 16 vCPUs (AMD EPYC).", "r²SCAN relaxation of the stack in our DFT code, 10 runs (268 atoms): 171 to 715 s each on 16 vCPUs (AMD EPYC, Intel Xeon)."]}